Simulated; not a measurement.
{"formula": "Li2CN2", "space_group": "I4/mmm", "property": "spin–orbit splittings at the band edges", "method": {"name": "r²SCAN with spin–orbit coupling", "program": "dft", "known_error": "In our tests on 11 semiconductors with no atom heavier than tellurium, r²SCAN's split-off energies were typically 5% under the measured ones (in Carrier and Wei, arXiv:cond-mat/0403409), while its gaps are usually too narrow, and its spin splittings have had only one test against measurement (Sakano et al., arXiv:1205.3005)."}, "notes": ["The bands, and so the gap, were made self-consistent with spin–orbit coupling, with no atom moved.", "The crystal has an inversion, which with time reversal keeps every level twofold, so no band's spins are split.", "Coordinates of k are in the reciprocal axes of the conventional cell.", "The remaining notes are on the crystal's structure and ground state.", "The gap in r²SCAN is typically 20 to 30% too narrow, by our tests."], "caution": "The crystal's structure or ground state is in some doubt; see the notes after the results.", "values": {"r²SCAN_gap_without_the_coupling_eV": 4.06, "r²SCAN_gap_with_the_coupling_eV": 4.05, "valence_top_at": "zone-boundary point k = (0, 0, 1)", "conduction_bottom_at": "zone-boundary point k = (0, 0, 1)", "valence_spin_splitting_meV": 0, "valence_spin_splitting_coefficient_α_eV_Å": 0, "conduction_spin_splitting_meV": 0, "conduction_spin_splitting_coefficient_α_eV_Å": 0}, "structure": {"cell": {"a": 3.656, "c": 8.705}, "sites": [["Li", "4d", 0, 0.5, 0.25], ["C", "2a", 0, 0, 0], ["N", "4e", 0, 0, 0.141]], "relaxed_in": "r²SCAN", "starting_structure": "a measured one from the Crystallography Open Database"}, "ground_state": {"method": "r²SCAN", "program": "dft", "energy_above_hull_meV_per_atom": 0, "magnetic_order": "none"}, "notes_on_the_results": {"notes": ["Without the coupling, neither edge is a threefold level that lies clear of the other bands, so no split-off energy is given.", "The remaining notes are on the crystal's structure and ground state.", "Learned potentials relaxed some other structures of this formula and put them higher, and DFT didn't calculate them, so one may still be lower."]}, "run_times": {"this_property": ["r²SCAN+SOC single point with band energies (5 atoms, 147 k-points, with a search for the band edges over many further k-points): 9 s on 4 vCPUs (AMD EPYC)."]}}